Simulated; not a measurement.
{"formula": "RuAl", "space_group": "Pm-3m", "property": "plasma frequency and Fermi velocity", "method": {"name": "r²SCAN", "program": "The DFT code and BoltzTraP2 26.3.1", "known_error": "In our tests on 28 metals, its plasma frequencies missed the measured ones by 13% in the median and were mostly too high, most of all in the magnets Fe and FeSn, at 1.7 and 2.6 times the measured."}, "notes": ["BoltzTraP2 interpolated the bands from 280 irreducible k-points. The sums over the Fermi surface are at 300 K, without spin–orbit coupling. The plasma frequency is Drude's, unscreened. All electrons are taken to have one mean free path λ, which isn't calculated. Correlations that make electrons heavier are left out."], "structure": {"cell": {"a": 2.982}, "sites": [["Ru", "1a", 0, 0, 0], ["Al", "1b", 0.5, 0.5, 0.5]], "relaxed_in": "r²SCAN", "starting_structure": "a measured one from the Crystallography Open Database"}, "values": {"plasma_frequency_eV": 8.03, "rms_fermi_velocity_1e5_m_per_s": 6.5, "resistivity_times_mean_free_path_1e-16_ohm_m2": 5.57}, "ground_state": {"method": "r²SCAN", "program": "dft", "energy_above_hull_meV_per_atom": 0, "magnetic_order": "none"}, "run_times": {"this_property": ["r²SCAN single point with band energies, 3 runs (2 atoms, 13×13×13 k-mesh): from 2 s (bands at 110 k-points) to 3 s (bands at 280 k-points) on 4 vCPUs (AMD EPYC), summing to 7 s.", "BoltzTraP2, band interpolation and Boltzmann transport, 2 runs (2 atoms, 3 bands): 9 s (280 irreducible k-points) and 10 s (110 irreducible k-points) on 4 vCPUs (Intel Xeon).", "Together these used 1.7 vCPU-minutes."]}}